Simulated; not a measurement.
{"formula": "Nb2InC", "space_group": "R3m", "property": "electric field gradients and quadrupole couplings", "method": {"name": "r²SCAN", "program": "dft", "known_error": "In our tests on 74 crystals, 83 quadrupole couplings of various elements lay typically 10% from the measured ones, and within 25% four times in five, though small ones can be far off."}, "notes": ["The gradients are for atoms at rest. Vzz is the tensor's principal value of largest size. A coupling is the size of eQVzz/h, for the isotope's tabulated quadrupole moment Q (Stone, IAEA, INDC(NDS)-0833, 2021). A site's number counts its element's sites in the structure's order.", "Spin–orbit coupling is left out, which can move the gradients at and beside In. In our tests it moved some heavy elements' by next to nothing, and Bi's in Bi₂Se₃ by over half."], "caution": "Some of these results are doubtful; see the notes after them.", "values": {"sites": {"Nb1": {"Vzz_1e21_V_per_m2": 4.22, "asymmetry": 0.0, "isotope": "93Nb", "quadrupole_coupling_size_MHz": 32.6, "highest_NQR_line_MHz": 5.44}, "Nb2": {"Vzz_1e21_V_per_m2": 4.45, "asymmetry": 0.0, "isotope": "93Nb", "quadrupole_coupling_size_MHz": 34.5, "highest_NQR_line_MHz": 5.74}, "In": {"Vzz_1e21_V_per_m2": -20.5, "asymmetry": 0.0, "Vzz_axis": "along c", "isotope": "115In", "quadrupole_coupling_size_MHz": 383, "highest_NQR_line_MHz": 63.9}, "C": {"Vzz_1e21_V_per_m2": 0.16, "asymmetry": 0.0}}}, "structure": {"cell": {"a": 3.162, "c": 21.845}, "sites": [["Nb", "3a", 0, 0, 0], ["Nb", "3a", 0, 0, 0.2225], ["In", "3a", 0, 0, 0.4441], ["C", "3a", 0, 0, 0.6113]], "relaxed_in": "r²SCAN", "starting_structure": "a calculated one from the Alexandria database"}, "ground_state": {"method": "r²SCAN", "program": "dft", "energy_above_hull_meV_per_atom": 0, "magnetic_order": "none"}, "notes_on_the_results": {"notes": ["By Löwdin's projections, In's p orbital along the axis of Vzz holds 0.96 electrons, and the two across it 0.64 each on average. These counts move charge from anions to cations, so they compare only between sites with like neighbours, and to about 0.03 electron. In our tests such counts followed large changes of a gradient, but not always those of about 10%.", "At Nb1, Nb2 and C, a coarser mesh of k-points may change the gradient by up to a quarter, or by 0.04 × 10²¹ V/m² where it is small."]}, "run_times": {"this_property": ["r²SCAN single point with electric field gradients, 2 runs (4 atoms): 14 s (8,000 k-points) and 20 s (17,150 k-points) on 16 vCPUs (AMD EPYC).", "r²SCAN single point (4 atoms, 3,888 k-points): 21 s on 4 vCPUs (AMD EPYC).", "Together these used 10 vCPU-minutes."]}}